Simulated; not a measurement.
{"formula": "LaPd3Zn2", "space_group": "P6/mmm", "property": "orbital make-up of the electronic states", "method": {"name": "r²SCAN, with Löwdin's projections of the states", "program": "our DFT code", "known_error": "In our tests on 61 crystals, our DFT code and VASP agreed within 0.05 eV on a centre and 1 point on a share nine times in ten, but another choice of orbitals often changes a share by 10 to 60% of itself, and typically moves a centre by 0.1 eV, or by 0.3 for an early metal's d and 0.7 for a metal's p."}, "notes": ["Our DFT code projects the states on free atoms' orbitals, made orthogonal by Löwdin's method, and our own script averages over energy, so counts and shares are approximate.", "A shell's centre is the mean energy of the middle 80% of its filled states, over all its element's atoms, and its marks are the means around their 10% and 90% points. Its count includes its share of the bonds, so a formally empty shell has one too.", "In our tests against measurement (in arXiv:1505.05245 and arXiv:2007.11150), r²SCAN put the d states of Zn and Cd 1.6 to 3.2 eV too high.", "Energies are from the Fermi level, and states are counted down to −12 eV, or −17 for La 5d and Zn 3d. A shell may have gaps between its marks, so its centre is a mean and needn't be a level. Weight in a distant band can pull a mark far out, and the centre too.", "Densities of states are of both spins, and are converged to about 5%, except beside narrow peaks and in dips. Those at the Fermi level are averaged over about 0.1 eV, so beside a steep edge they take in its tail.", "The d shell of La is wide enough to take in part of the neighbours' states, so its weight in the filled states and at the Fermi level can be too high.", "The f shell of La is empty in the free atom, so its count is mixed in from other states, and its weight in the filled states and at the Fermi level depends much on the projection."], "caution": "Some of these results are doubtful; see the notes after them.", "structure": {"cell": {"a": 5.58, "c": 3.999}, "sites": [["La", "1a", 0, 0, 0], ["Pd", "3g", 0.5, 0, 0.5], ["Zn", "2c", "1/3", "2/3", 0]], "relaxed_in": "r²SCAN", "starting_structure": "a calculated one, made by putting other elements into a structure from the Materials Project or the Crystallography Open Database and relaxing it with the learned potential PET-OMat"}, "values": {"filled_shells": {"La 5d": {"electrons_per_atom": 2.1, "centre_eV": -2.86, "lower_mark_eV": -6.1, "upper_mark_eV": -0.3}, "La 4f": {"electrons_per_atom": 0.2, "centre_eV": -2.09, "lower_mark_eV": -4.8, "upper_mark_eV": -0.2}, "Pd 4d": {"electrons_per_atom": 9.4, "centre_eV": -3.24, "lower_mark_eV": -5.0, "upper_mark_eV": -1.9}, "Zn 3d": {"electrons_per_atom": 10.0, "centre_eV": -7.47, "lower_mark_eV": -7.7, "upper_mark_eV": -6.8}}, "states_at_the_fermi_level_per_eV_per_atom": 0.42, "mean_states_per_eV_per_atom_in_ranges_from_the_fermi_level": {"−1.5 to 0 eV": 0.36, "−0.3 to 0 eV": 0.38, "0 to 0.3 eV": 0.45, "0 to 1.5 eV": 0.71}, "shares_at_the_fermi_level_percent": {"La 5d": 29, "Pd 4d": 19, "La 4f": 5, "Zn 3d": 1, "the rest": 47}, "states_at_the_fermi_level_per_eV_per_atom_of_its_element": {"La 5d": 0.72, "La 4f": 0.13, "Pd 4d": 0.16, "Zn 3d": 0.01}}, "ground_state": {"method": "r²SCAN", "program": "our DFT code", "energy_above_hull_meV_per_atom": 0, "magnetic_order": "none"}, "notes_on_the_results": {"notes": ["Within 1.5 eV of the Fermi level the density of states, per eV and atom and averaged over about 0.1 eV, is highest (1.12) at +1.45 eV. Within 1.5 eV of the Fermi level it is lowest (0.31) at −1.40 eV.", "The rest of the states lies in shells that aren't named, such as most elements' outer s, or in no orbital, as between the atoms. At the Fermi level it is so large that the named shells are a poor description. Most metals' empty p shells aren't projected on, so their neighbours' counts and shares take in part of that weight."]}, "run_times": {"this_property": ["Our DFT code, r²SCAN single point with density of states (6 atoms, 576 k-points, 3,332-point k-mesh for the density of states): 27 s on 4 vCPUs (AMD EPYC)."]}}